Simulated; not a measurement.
{"property": "XPS core-level shifts at a defect", "host": "bixbyite Sc₂O₃", "formula": "Sc2O3", "space_group": "Ia-3", "defect": "a vacancy of Sc next to an interstitial H", "symbol": "v_Sc–H_i(-2)", "charge": -2, "series": ["Core-level shifts of the host's atoms around an interstitial guest next to a vacancy of Sc in bixbyite Sc₂O₃"], "method": "Every value is calculated by DFT, and not measured, in the plane-wave PAW program VASP 6.6.1. The cell has 160 sites, on a lattice from r²SCAN in our DFT code, with one mean-value k-point, a cutoff of 410 eV and the PAW files H, O and Sc_sv. The start is the lowest state of this charge in an earlier search of many sites, shapes and spins, in r²SCAN and HSE06. Its relaxation is in the meta-GGA r²SCAN, as a closed shell. That state's bonds, charges and core levels are used to choose at most three atoms, within 5.5 Å of the defect. On that structure, r²SCAN, the screened hybrid HSE06 and the GGA PBEsol give each one's binding energy as the difference of two total energies (ΔSCF), without and with a whole core hole. Its electron leaves the cell, the valence electrons relax, and the atoms and the other core electrons are held. The hole has no spin, and there is no spin–orbit coupling. Such an energy holds a constant of the PAW file, so only its shift is given, from a reference in the same supercell. Our own code aligns each cell with the perfect one by its far atoms' core levels, and takes out the potential of a charged defect's images, as Kumagai and Oba's point charges (Phys. Rev. B 89, 195205) in the crystal's calculated static permittivity. Bader charges are from critic2, with the smooth valence density summed in the whole density's basins, so they can differ from all-electron ones. The warm-ups start from neutral atoms' density, which in a charged cell draws a harmless warning from VASP's mixer (BRMIX).", "definitions": "A positive shift is to a higher binding energy. It's that between two peaks of one sample, with one Fermi level, in the limit of few defects. A defect that moves the Fermi level also moves all the peaks together, which isn't counted. A charged defect's own potential is counted, with no screening by free carriers or by a nearby defect of the other sign. The initial-state part is from the Kohn–Sham core level in the ground state, and the screening part is the rest, which is negative where the electrons screen the hole better than at the reference. The final state is the one that an SCF with a closed shell reached, and there are no satellites, widths or intensities. Few atoms lie beside a dilute defect, so a shift doesn't show that its peak could be seen. A small v is a vacancy.", "lab_check": "This method missed its lab check, whose mark was a mean miss of 25%. On 36 shifts of a host's atom with one or two known bonds changed, r²SCAN's mean miss was 0.63 eV, or 56% of the measured shifts' mean size (59% in HSE06 and 52% in PBEsol). Of the 34 that were measured at 0.3 eV or more, it gave 33 the right sign and 1 almost no shift, but it gave the smaller shift of Si–H in silicon the wrong sign. All are lines of O, C, Si, Ge or As, so no metal's line was checked, and none was measured at a lone defect in a bulk crystal. They are of the same bond at a surface, at an interface or in a film, where its strain, screening and charge differ. Our shift was too large in 13 of the 14 where our defect was charged (mostly O–H), and too small in 15 of the 22 where it was neutral. On 6 shifts between two forms of a guest, mostly in heavily doped or implanted samples, r²SCAN's mean miss was 2.55 eV (89%), with every sign right. Most of that miss is from two shifts in SiO₂ between forms of opposite charge, which it made about 2.5 times too large.", "known_error": "In our tests in r²SCAN, a cell about twice as large moved 35 shifts at 16 charged defects by a mean 0.02 eV (1.5% of their mean size) and at most 0.08, and 12 shifts at 6 neutral ones by a mean 0.04 eV (6%) and at most 0.15, at a deep defect in silicon. A cutoff of 600 eV with harder PAW files for the light elements moved 20 shifts by a mean 0.01 eV (0.7%). Like atoms' core levels in the perfect cells differ by up to 0.04 eV, and mostly by under 0.01, so a shift of under 0.1 eV means little. Searching 61 defects again, with three times the random moves, found a lower state at 7 of their 183 stable charges (4%).", "notes": ["H has no core level."], "lines": [{"line": "O 1s", "atom": "O2", "which": "an O that is bonded to H, and is on or near a site of its own, 1.0 Å from the nearest part of the defect", "neighbours_in_r²SCAN": "1 H at 0.99 Å and 3 Sc at 2.17 to 2.23 Å", "Bader_charge_in_r²SCAN_e": -1.42, "against": "the line of O in the perfect crystal", "shift_eV": {"r²SCAN": 1.12, "HSE06": 1.12, "PBEsol": 0.99}, "agreement_between_methods": "The three methods agree on the sign. They span 0.13 eV, or 12% of their mean size.", "parts_in_r²SCAN_eV": {"initial_state": 0.37, "screening": 0.75}, "alignment_and_images_included_in_r²SCAN_eV": -0.48, "reference_sites_in_r²SCAN": [{"neighbours": "4 Sc at 2.08 to 2.16 Å", "Bader_charge_e": -1.38}]}, {"line": "O 1s", "atom": "O6", "which": "of the O at and around the defect, the one with the largest initial-state shift, which is on or near a site of its own, 2.4 Å from the nearest part of the defect", "neighbours_in_r²SCAN": "3 Sc at 1.97 to 2.06 Å", "Bader_charge_in_r²SCAN_e": -1.31, "against": "the line of O in the perfect crystal", "shift_eV": {"r²SCAN": -1.18, "HSE06": -1.27, "PBEsol": -1.13}, "agreement_between_methods": "The three methods agree on the sign. They span 0.14 eV, or 12% of their mean size.", "parts_in_r²SCAN_eV": {"initial_state": -1.15, "screening": -0.03}, "alignment_and_images_included_in_r²SCAN_eV": -0.47, "reference_sites_in_r²SCAN": [{"neighbours": "4 Sc at 2.08 to 2.16 Å", "Bader_charge_e": -1.38}]}, {"line": "Sc 2p", "atom": "Sc12", "which": "of the Sc at and around the defect, the one with the largest initial-state shift, which is on or near a site of its own, 3.2 Å from the nearest part of the defect", "neighbours_in_r²SCAN": "6 O at 1.99 to 2.22 Å", "Bader_charge_in_r²SCAN_e": 2.07, "against": "the line of Sc on the same kind of site in the perfect crystal", "shift_eV": {"r²SCAN": -0.85, "HSE06": -0.91, "PBEsol": -0.8}, "shift_from_the_mean_line_of_all_its_sites_eV": {"r²SCAN": -0.77, "HSE06": -0.82, "PBEsol": -0.74}, "agreement_between_methods": "The three methods agree on the sign. They span 0.11 eV, or 13% of their mean size.", "parts_in_r²SCAN_eV": {"initial_state": -0.85, "screening": 0.0}, "alignment_and_images_included_in_r²SCAN_eV": -0.46, "reference_sites_in_r²SCAN": [{"is_this_atom's": true, "share": 0.25, "neighbours": "6 O at 2.12 Å", "Bader_charge_e": 2.08, "shift_from_the_mean_eV": 0.07}, {"share": 0.75, "neighbours": "6 O at 2.08 to 2.16 Å", "Bader_charge_e": 2.07, "shift_from_the_mean_eV": -0.02}]}], "structure_in_r²SCAN": {"shape": "One H lies between the sites, with 1 O at 0.99 Å. A 6-fold site of Sc is empty, 1.27 Å from the H. The empty site of Sc is of kind 2 of 2, which has 6 O at 2.08 to 2.16 Å in the perfect crystal.", "largest_force_eV_per_Å": 0.03, "triplet_above_the_closed_shell_at_this_structure_and_k_point_eV": 4.48, "nearest_and_most_shifted_atoms": {"columns": "atom, x, y and z (Å from the defect's middle), Bader charge (e), and initial-state shift (eV; O 1s and Sc 2p) from its own site in the perfect crystal, or for one of the defect's own atoms from its reference", "rows": ["H1 0.600 0.141 0.157 +0.69 –", "O2 0.943 0.749 0.855 -1.42 +0.37", "O3 0.999 -1.096 -1.226 -1.33 -0.95", "O4 -1.875 -1.670 -1.423 -1.33 -1.09", "O5 -1.861 1.394 1.118 -1.33 -0.99", "O6 -1.459 1.279 -1.868 -1.31 -1.15", "O7 -1.459 -1.551 1.568 -1.31 -1.14", "Sc8 2.243 -0.163 2.335 +2.08 -0.30", "Sc9 2.241 2.348 0.174 +2.07 -0.25", "Sc10 -0.312 1.949 2.257 +2.07 -0.45", "Sc11 -0.261 -2.188 -2.519 +2.06 -0.63", "Sc12 -2.669 -0.156 -2.536 +2.07 -0.85", "O13 3.167 1.262 -1.319 -1.39 -0.31", "Sc14 -2.680 -0.125 2.232 +2.07 -0.80", "Sc15 -2.653 -2.532 0.204 +2.06 -0.70", "Sc16 -2.657 2.259 -0.515 +2.06 -0.67"]}, "primitive_cell_Å": ["4.9169 4.9169 4.9169", "4.9169 -4.9169 -4.9169", "-4.9169 4.9169 -4.9169"], "supercell_matrix": [[1, 2, 1], [-2, -1, -1], [-1, 0, 1]], "nearest_image_Å": 13.9}, "run_times": ["r²SCAN relaxation in VASP, with core levels and a triplet's single point (160 atoms): 905 s on 16 vCPUs (AMD EPYC).", "r²SCAN relaxation of the perfect cell in VASP, with core levels (160 atoms): 527 s on 16 vCPUs (AMD EPYC).", "r²SCAN single point in VASP, and its Bader charges in critic2, 2 runs (160 atoms): 238 to 378 s each on 16 vCPUs (AMD EPYC, Intel Xeon).", "r²SCAN single points without a core hole and with each, in VASP, from a semilocal warm-up, 3 runs (160 atoms): 602 to 1,817 s each on 16 vCPUs (AMD EPYC).", "HSE06 single point without a core hole, in VASP, from a semilocal warm-up, 2 runs (160 atoms): 1,536 to 1,832 s each on 16 vCPUs (Intel Xeon).", "HSE06 single point with a core hole, in VASP, from a semilocal warm-up, 6 runs (160 atoms): 1,684 to 2,953 s each on 16 vCPUs (AMD EPYC).", "PBEsol single points without a core hole and with each, in VASP, from a semilocal warm-up, 3 runs (160 atoms): 610 to 1,670 s each on 16 vCPUs (AMD EPYC).", "PBEsol single point without a core hole, in VASP, from a semilocal warm-up (160 atoms): 157 s on 16 vCPUs (AMD EPYC)."]}